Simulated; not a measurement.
{"formula": "C2H3KS3", "space_group": "P2_1/c", "property": "surface energy and band edges", "of": {"face": "(1 0 1)", "termination": "H, with H (out of CH) at 0.47 Å, CH (out of KCHS) at 0.71 Å, S at 1.39 Å, S at 2.21 Å, KS (out of KCHS) at 2.38 Å, C (out of CH) at 2.58 Å and H at 3.21 Å beneath it as cut"}, "method": {"name": "r²SCAN+rVV10 on a slab, with HSE06 for the band edges that are marked so", "program": "dft", "known_error": "In our tests on ten faces, ionisation energies were on average 0.4 eV off in HSE06 and 0.8 in r²SCAN, and up to 1.1 and 1.7 too low (MgO), and seven faces' affinities 0.3 and 0.4 eV off on average, and up to 0.9 and 1.2; the surface energy is untested."}, "notes": ["Layers, chains or molecules can stay where the learned potential left them, with forces under the limit, so the outer atoms' moves are unsure.", "The cut isn't flat, but goes round some atoms.", "The cut breaks 4.1 K–S (3.23 to 3.50 Å) bonds per nm², for the two new faces together.", "The slab is bare and stoichiometric. A learned potential (PET-OMat) chose its cut and starting positions, from which r²SCAN+rVV10 relaxed it, with its middle held. A reconstruction may have been missed.", "The remaining notes are on the crystal's structure and ground state.", "The gap in r²SCAN+rVV10 is typically 20 to 30% too narrow, by our tests."], "structure": {"cell": {"a": 7.552, "b": 6.519, "c": 12.718, "beta": 91.39}, "sites": [["K", "4e", 0.0022, 0.1793, 0.1181], ["C", "4e", 0.2067, 0.1964, 0.3835], ["C", "4e", 0.4541, 0.5388, 0.1656], ["H", "4e", 0.3879, 0.0315, 0.7319], ["H", "4e", 0.4165, 0.0383, 0.5923], ["H", "4e", 0.4216, 0.7014, 0.1603], ["S", "4e", 0.0189, 0.679, 0.1285], ["S", "4e", 0.3122, 0.0096, 0.3078], ["S", "4e", 0.3205, 0.1297, 0.9548]], "relaxed_in": "r²SCAN+rVV10", "starting_structure": "a measured one from the Crystallography Open Database", "slab": {"atoms": 108, "thickness_A": 19.3, "surface_cell": {"a": 6.52, "b": 14.95, "gamma": 90.0}}}, "values": {"surface_energy_J_per_m2": 0.15, "ionisation_energy_eV": 5.25, "electron_affinity_eV": 2.78, "ionisation_energy_hse06_eV": 5.75, "electron_affinity_hse06_eV": 2.47, "gap_at_face_eV": 2.47, "tensile_surface_stress_averaged_over_directions_N_per_m": 0.1, "outer_atoms_move_out_from_slab_middle_A": {"H": -0.07}}, "ground_state": {"method": "r²SCAN+rVV10", "program": "dft", "energy_above_hull_meV_per_atom": 99, "magnetic_order": "none"}, "run_times": {"this_property": ["The learned potential PET-OMat, first guess at the structure, which DFT may not use (36 atoms): 13 s on 4 vCPUs (AMD EPYC).", "The learned potential PET-OMat, screening and relaxations of candidate slabs, 4 runs: from 3.2 min (at most 128 atoms, 1 face) to 22 min (at most 128 atoms, 12 faces) on 16 vCPUs (AMD EPYC), summing to 44 min.", "r²SCAN+rVV10 relaxation in a fixed cell, 9 runs (cell with vacuum): from 30 s (72 atoms, 9 k-points, 5 steps) to 2.3 min (108 atoms, 6 k-points, 12 steps) on 16 vCPUs (AMD EPYC), summing to 9.4 min.", "r²SCAN+rVV10 single point, 15 runs: from 9 s (36 atoms, 24 k-points) to 50 s (108 atoms, 8 k-points, cell with vacuum) on 16 vCPUs (AMD EPYC), summing to 4.9 min.", "r²SCAN+rVV10 single point (36 atoms, 4 k-points, cell with vacuum): 22 s on 4 vCPUs (AMD EPYC).", "r²SCAN+rVV10 single point with band energies, 5 runs: from 6 s (36 atoms, 18 k-points, bands at 1 k-point) to 79 s (108 atoms, 8 k-points, bands at 14 k-points, cell with vacuum) on 16 vCPUs (AMD EPYC), summing to 3.9 min.", "HSE06 single point with band energies (36 atoms, 18 k-points, bands at 4 k-points): 33 s on 32 vCPUs (AMD EPYC).", "HSE06 single point, 4 runs (cell with vacuum): from 23 s (36 atoms, 4 k-points) to 60 s (72 atoms, 2 k-points) on 16 vCPUs (AMD EPYC), summing to 2.5 min.", "Together these used 18 vCPU-hours.", "These runs were for 5 cuts of its faces together."]}}